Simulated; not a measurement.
{"material": "amorphous Ta₀.₈Sc₀.₂O₂.₃ on 4H-SiC", "family": "amorphous insulators on GaN and silicon carbide", "design": {"channel": "4H-SiC", "host": "Ta", "guest": "Sc", "share": 0.2, "nitrogen": 0}, "what": "one periodic stack of amorphous Ta₀.₈Sc₀.₂O₂.₃ and 4H-SiC(0001), with two interfaces", "formula": "Sc6Ta24C120H24O81Si120", "method": "Quenched from the melt with the learned potential PET-MAD, and partly relaxed in r²SCAN with the channel's inner planes held. The barriers use this stack's line-up, HSE06 edges for the channel, and dielectric-dependent PBE0 edges for the vibrating glass. The channel is two mirrored halves, whose backs are capped with hydrogen and face each other across a gap.", "check_against_measurements": {"summary": "Barriers for holes were compared with 18 photoemission values from three groups, mostly of simple oxides on GaN. A change of insulator within one group's values was 0.63 eV off, against 1.03 eV for predicting no change, but among the metal oxides alone it was hardly better than predicting no change. Barriers for electrons failed the same check (1.6 eV off, no better than no change), and oxynitrides, the interface's own dipole and the other properties are unchecked.", "properties": {"barrier for holes": {"bar": "missed, with an error in a change of 0.63 eV, where 0.5 was allowed and predicting no change gives 1.03", "least_change_taken_as_resolved": "0.65 eV"}}, "failed": {"barrier for electrons": "an error in a change of 1.63 eV, against a bar of 0.50 and 1.60 for predicting no change"}}, "known_limit": "Against 12 measured cases on GaN and SiC, ten of this method's conduction edges were within about 0.8 eV, as often high as low. MgO's was about 3 eV too low, and that of an oxide of Al and Ti 1.5 eV too high. So a change in the barrier for electrons between insulators was no better than predicting none.", "caveats": ["By our own rule, a cell is partly crystallised if its cations' strongest Bragg peak is over half a perfect crystal's. Glassy ones have 0.15 to 0.4 of it, and some lie between.", "The hybrid's gaps of these glasses can miss those of real films by about 2 eV either way. Silica's is 9.9 eV against a measured 8.9 (Afanas'ev and Stesmans, 2000), and MgO's barriers on GaN are 2.3 eV for holes and 0.1 for electrons, against a measured 1.2 and 2.8 (Supardan and colleagues, 2019)."], "quench_ps": 13.8, "partly_crystallised": false, "strongest_bragg_peak_of_the_cations": 0.228, "barriers_ev": {"electrons": 0.431, "holes": 2.148}, "r2scan_gap_at_one_k_point_ev": 2.443, "largest_force_left_ev_angstrom": 0.037, "structure_from_learned_potential": {"lattice_angstrom": [[9.228, 5.328, 0.0], [-9.228, 5.328, 0.0], [0.0, 0.0, 45.66]], "sites_fractional": [["Si", 0.9983, 0.5038, 0.6], ["Si", 0.165, 0.836, 0.6006], ["Si", 0.9983, 0.0015, 0.5999], ["Si", 0.1628, 0.3325, 0.5997], ["Si", 0.3356, 0.6681, 0.6005], ["Si", 0.3306, 0.1668, 0.5998], ["Si", 0.4973, 0.5021, 0.6018], ["Si", 0.6648, 0.8321, 0.6009], ["Si", 0.5002, 0.0025, 0.6018], ["Si", 0.6636, 0.3297, 0.602], ["Si", 0.8327, 0.6667, 0.6006], ["Si", 0.8344, 0.1662, 0.5988], ["C", 0.1677, 0.6696, 0.5871], ["C", 0.333, 0.0002, 0.5869], ["C", 0.1646, 0.1671, 0.5859], ["C", 0.3311, 0.5, 0.5864], ["C", 0.4999, 0.8357, 0.5872], ["C", 0.4992, 0.3345, 0.5878], ["C", 0.6662, 0.6664, 0.587], ["C", 0.8312, 0.9972, 0.5861], ["C", 0.6657, 0.1662, 0.5867], ["C", 0.8296, 0.4983, 0.5872], ["C", 0.9987, 0.8343, 0.5864], ["C", 0.9988, 0.337, 0.5859], ["Si", 0.1671, 0.6673, 0.5454], ["Si", 0.3333, 0.9997, 0.5454], ["Si", 0.1664, 0.1668, 0.5449], ["Si", 0.333, 0.4999, 0.5453], ["Si", 0.5, 0.834, 0.5455], ["Si", 0.5001, 0.3339, 0.5458], ["Si", 0.6666, 0.6666, 0.5455], ["Si", 0.8327, 0.9989, 0.545], ["Si", 0.6661, 0.1665, 0.5454], ["Si", 0.8321, 0.4991, 0.5455], ["Si", 0.9997, 0.8336, 0.5452], ["Si", 0.9999, 0.3344, 0.5449], ["C", 0.1667, 0.5, 0.5314], ["C", 0.3333, 0.8333, 0.5314], ["C", 0.1667, 1.0, 0.5314], ["C", 0.3333, 0.3333, 0.5314], ["C", 0.5, 0.6667, 0.5314], ["C", 0.5, 0.1667, 0.5314], ["C", 0.6667, 0.5, 0.5314], ["C", 0.8333, 0.8333, 0.5314], ["C", 0.6667, 1.0, 0.5314], ["C", 0.8333, 0.3333, 0.5314], ["C", 0.0, 0.6667, 0.5314], ["C", 0.0, 0.1667, 0.5314], ["Si", 0.1667, 0.5, 0.4899], ["Si", 0.3333, 0.8333, 0.4899], ["Si", 0.1667, 1.0, 0.4899], ["Si", 0.3333, 0.3333, 0.4899], ["Si", 0.5, 0.6667, 0.4899], ["Si", 0.5, 0.1667, 0.4899], ["Si", 0.6667, 0.5, 0.4899], ["Si", 0.8333, 0.8333, 0.4899], ["Si", 0.6667, 1.0, 0.4899], ["Si", 0.8333, 0.3333, 0.4899], ["Si", 0.0, 0.6667, 0.4899], ["Si", 0.0, 0.1667, 0.4899], ["C", 0.1667, 0.6667, 0.4761], ["C", 0.3333, 0.0, 0.4761], ["C", 0.1667, 0.1667, 0.4761], ["C", 0.3333, 0.5, 0.4761], ["C", 0.5, 0.8333, 0.4761], ["C", 0.5, 0.3333, 0.4761], ["C", 0.6667, 0.6667, 0.4761], ["C", 0.8333, 0.0, 0.4761], ["C", 0.6667, 0.1667, 0.4761], ["C", 0.8333, 0.5, 0.4761], ["C", 0.0, 0.8333, 0.4761], ["C", 0.0, 0.3333, 0.4761], ["Si", 0.1667, 0.6667, 0.4347], ["Si", 0.3333, 0.0, 0.4347], ["Si", 0.1667, 0.1667, 0.4347], ["Si", 0.3333, 0.5, 0.4347], ["Si", 0.5, 0.8333, 0.4347], ["Si", 0.5, 0.3333, 0.4347], ["Si", 0.6667, 0.6667, 0.4347], ["Si", 0.8333, 0.0, 0.4347], ["Si", 0.6667, 0.1667, 0.4347], ["Si", 0.8333, 0.5, 0.4347], ["Si", 0.0, 0.8333, 0.4347], ["Si", 0.0, 0.3333, 0.4347], ["C", 1.0, 0.5, 0.4211], ["C", 0.1667, 0.8333, 0.4211], ["C", 0.0, 0.0, 0.4211], ["C", 0.1667, 0.3333, 0.4211], ["C", 0.3333, 0.6667, 0.4211], ["C", 0.3333, 0.1667, 0.4211], ["C", 0.5, 0.5, 0.4211], ["C", 0.6667, 0.8333, 0.4211], ["C", 0.5, 1.0, 0.4211], ["C", 0.6667, 0.3333, 0.4211], ["C", 0.8333, 0.6667, 0.4211], ["C", 0.8333, 0.1667, 0.4211], ["Si", 1.0, 0.5, 0.3796], ["Si", 0.1667, 0.8333, 0.3796], ["Si", 0.0, 0.0, 0.3796], ["Si", 0.1667, 0.3333, 0.3796], ["Si", 0.3333, 0.6667, 0.3796], ["Si", 0.3333, 0.1667, 0.3796], ["Si", 0.5, 0.5, 0.3796], ["Si", 0.6667, 0.8333, 0.3796], ["Si", 0.5, 1.0, 0.3796], ["Si", 0.6667, 0.3333, 0.3796], ["Si", 0.8333, 0.6667, 0.3796], ["Si", 0.8333, 0.1667, 0.3796], ["C", 0.1667, 0.6667, 0.3658], ["C", 0.3333, 0.0, 0.3658], ["C", 0.1667, 0.1667, 0.3658], ["C", 0.3333, 0.5, 0.3658], ["C", 0.5, 0.8333, 0.3658], ["C", 0.5, 0.3333, 0.3658], ["C", 0.6667, 0.6667, 0.3658], ["C", 0.8333, 0.0, 0.3658], ["C", 0.6667, 0.1667, 0.3658], ["C", 0.8333, 0.5, 0.3658], ["C", 0.0, 0.8333, 0.3658], ["C", 0.0, 0.3333, 0.3658], ["H", 0.1667, 0.6667, 0.3424], ["H", 0.3333, 0.0, 0.3424], ["H", 0.1667, 0.1667, 0.3424], ["H", 0.3333, 0.5, 0.3424], ["H", 0.5, 0.8333, 0.3424], ["H", 0.5, 0.3333, 0.3424], ["H", 0.6667, 0.6667, 0.3424], ["H", 0.8333, 0.0, 0.3424], ["H", 0.6667, 0.1667, 0.3424], ["H", 0.8333, 0.5, 0.3424], ["H", 0.0, 0.8333, 0.3424], ["H", 0.0, 0.3333, 0.3424], ["Si", 0.0005, 0.4977, 0.0007], ["Si", 0.164, 0.8314, 0.001], ["Si", 0.0007, 0.0013, 0.0002], ["Si", 0.1627, 0.3294, 0.0012], ["Si", 0.3317, 0.6665, 0.9981], ["Si", 0.3292, 0.168, 0.9996], ["Si", 0.4986, 0.5001, 0.0011], ["Si", 0.6671, 0.8344, 0.0003], ["Si", 0.5001, 0.0048, 0.9994], ["Si", 0.6665, 0.3352, 0.0014], ["Si", 0.8303, 0.6681, 0.9995], ["Si", 0.8275, 0.1673, 0.0002], ["C", 0.1663, 0.6661, 0.0136], ["C", 0.3315, 0.0009, 0.0128], ["C", 0.1655, 0.1663, 0.0148], ["C", 0.3305, 0.4993, 0.0131], ["C", 0.4987, 0.8352, 0.0124], ["C", 0.4975, 0.3328, 0.0137], ["C", 0.6646, 0.667, 0.0146], ["C", 0.8328, 0.0021, 0.0131], ["C", 0.6644, 0.1674, 0.0148], ["C", 0.8346, 0.5026, 0.0134], ["C", 0.998, 0.8332, 0.0137], ["C", 0.9967, 0.3303, 0.0145], ["Si", 0.1668, 0.6665, 0.055], ["Si", 0.3332, 0.0004, 0.0548], ["Si", 0.1666, 0.1666, 0.0555], ["Si", 0.3329, 0.5002, 0.0549], ["Si", 0.4996, 0.8336, 0.0545], ["Si", 0.4992, 0.333, 0.0552], ["Si", 0.6664, 0.6668, 0.0554], ["Si", 0.8334, 0.0006, 0.0549], ["Si", 0.6664, 0.1665, 0.0555], ["Si", 0.8338, 0.5008, 0.055], ["Si", 0.9994, 0.8332, 0.0551], ["Si", 0.9992, 0.3325, 0.0555], ["C", 0.1667, 0.5, 0.0688], ["C", 0.3333, 0.8333, 0.0688], ["C", 0.1667, 1.0, 0.0688], ["C", 0.3333, 0.3333, 0.0688], ["C", 0.5, 0.6667, 0.0688], ["C", 0.5, 0.1667, 0.0688], ["C", 0.6667, 0.5, 0.0688], ["C", 0.8333, 0.8333, 0.0688], ["C", 0.6667, 1.0, 0.0688], ["C", 0.8333, 0.3333, 0.0688], ["C", 0.0, 0.6667, 0.0688], ["C", 0.0, 0.1667, 0.0688], ["Si", 0.1667, 0.5, 0.1103], ["Si", 0.3333, 0.8333, 0.1103], ["Si", 0.1667, 1.0, 0.1103], ["Si", 0.3333, 0.3333, 0.1103], ["Si", 0.5, 0.6667, 0.1103], ["Si", 0.5, 0.1667, 0.1103], ["Si", 0.6667, 0.5, 0.1103], ["Si", 0.8333, 0.8333, 0.1103], ["Si", 0.6667, 1.0, 0.1103], ["Si", 0.8333, 0.3333, 0.1103], ["Si", 0.0, 0.6667, 0.1103], ["Si", 0.0, 0.1667, 0.1103], ["C", 0.1667, 0.6667, 0.1241], ["C", 0.3333, 0.0, 0.1241], ["C", 0.1667, 0.1667, 0.1241], ["C", 0.3333, 0.5, 0.1241], ["C", 0.5, 0.8333, 0.1241], ["C", 0.5, 0.3333, 0.1241], ["C", 0.6667, 0.6667, 0.1241], ["C", 0.8333, 0.0, 0.1241], ["C", 0.6667, 0.1667, 0.1241], ["C", 0.8333, 0.5, 0.1241], ["C", 0.0, 0.8333, 0.1241], ["C", 0.0, 0.3333, 0.1241], ["Si", 0.1667, 0.6667, 0.1654], ["Si", 0.3333, 0.0, 0.1654], ["Si", 0.1667, 0.1667, 0.1654], ["Si", 0.3333, 0.5, 0.1654], ["Si", 0.5, 0.8333, 0.1654], ["Si", 0.5, 0.3333, 0.1654], ["Si", 0.6667, 0.6667, 0.1654], ["Si", 0.8333, 0.0, 0.1654], ["Si", 0.6667, 0.1667, 0.1654], ["Si", 0.8333, 0.5, 0.1654], ["Si", 0.0, 0.8333, 0.1654], ["Si", 0.0, 0.3333, 0.1654], ["C", 1.0, 0.5, 0.1791], ["C", 0.1667, 0.8333, 0.1791], ["C", 0.0, 0.0, 0.1791], ["C", 0.1667, 0.3333, 0.1791], ["C", 0.3333, 0.6667, 0.1791], ["C", 0.3333, 0.1667, 0.1791], ["C", 0.5, 0.5, 0.1791], ["C", 0.6667, 0.8333, 0.1791], ["C", 0.5, 1.0, 0.1791], ["C", 0.6667, 0.3333, 0.1791], ["C", 0.8333, 0.6667, 0.1791], ["C", 0.8333, 0.1667, 0.1791], ["Si", 1.0, 0.5, 0.2206], ["Si", 0.1667, 0.8333, 0.2206], ["Si", 0.0, 0.0, 0.2206], ["Si", 0.1667, 0.3333, 0.2206], ["Si", 0.3333, 0.6667, 0.2206], ["Si", 0.3333, 0.1667, 0.2206], ["Si", 0.5, 0.5, 0.2206], ["Si", 0.6667, 0.8333, 0.2206], ["Si", 0.5, 1.0, 0.2206], ["Si", 0.6667, 0.3333, 0.2206], ["Si", 0.8333, 0.6667, 0.2206], ["Si", 0.8333, 0.1667, 0.2206], ["C", 0.1667, 0.6667, 0.2344], ["C", 0.3333, 0.0, 0.2344], ["C", 0.1667, 0.1667, 0.2344], ["C", 0.3333, 0.5, 0.2344], ["C", 0.5, 0.8333, 0.2344], ["C", 0.5, 0.3333, 0.2344], ["C", 0.6667, 0.6667, 0.2344], ["C", 0.8333, 0.0, 0.2344], ["C", 0.6667, 0.1667, 0.2344], ["C", 0.8333, 0.5, 0.2344], ["C", 0.0, 0.8333, 0.2344], ["C", 0.0, 0.3333, 0.2344], ["H", 0.1667, 0.6667, 0.2578], ["H", 0.3333, 0.0, 0.2578], ["H", 0.1667, 0.1667, 0.2578], ["H", 0.3333, 0.5, 0.2578], ["H", 0.5, 0.8333, 0.2578], ["H", 0.5, 0.3333, 0.2578], ["H", 0.6667, 0.6667, 0.2578], ["H", 0.8333, 0.0, 0.2578], ["H", 0.6667, 0.1667, 0.2578], ["H", 0.8333, 0.5, 0.2578], ["H", 0.0, 0.8333, 0.2578], ["H", 0.0, 0.3333, 0.2578], ["O", 0.7389, 0.99, 0.8667], ["O", 0.3107, 0.172, 0.9637], ["O", 0.9407, 0.8377, 0.7858], ["Sc", 0.1584, 0.4912, 0.659], ["Ta", 0.1683, 0.0279, 0.6631], ["Ta", 0.5113, 0.6818, 0.6645], ["O", 0.6004, 0.5933, 0.6878], ["O", 0.1402, 0.651, 0.6862], ["Ta", 0.1868, 0.3424, 0.8749], ["Ta", 0.7828, 0.4784, 0.9017], ["Ta", 0.6668, 0.4945, 0.7095], ["O", 0.3709, 0.5998, 0.7468], ["O", 0.2744, 0.2911, 0.9067], ["O", 0.7251, 0.6139, 0.9092], ["O", 0.1671, 0.9815, 0.7372], ["O", 0.8091, 0.4861, 0.8629], ["O", 0.9791, 0.6268, 0.9148], ["O", 0.3437, 0.6653, 0.6368], ["O", 0.8873, 0.0876, 0.8095], ["Ta", 0.9324, 0.5165, 0.7641], ["Ta", 0.2709, 0.6965, 0.8434], ["O", 0.6551, 0.3637, 0.8035], ["O", 0.6547, 0.3086, 0.6377], ["Sc", 0.3194, 0.4559, 0.797], ["Sc", 0.3033, 0.1696, 0.8363], ["Ta", 0.957, 0.1607, 0.6677], ["O", 0.0777, 0.5013, 0.7413], ["O", 0.6757, 0.8283, 0.9644], ["O", 0.4598, 0.1392, 0.757], ["O", 0.8145, 0.1788, 0.9635], ["O", 0.1883, 0.9756, 0.8169], ["O", 0.135, 0.9783, 0.9139], ["Ta", 0.5347, 0.326, 0.7723], ["Ta", 0.646, 0.1864, 0.9373], ["Ta", 0.1596, 0.1447, 0.936], ["O", 0.0074, 0.0132, 0.6361], ["O", 0.1227, 0.1338, 0.8613], ["O", 0.1488, 0.4485, 0.9127], ["Ta", 0.2435, 0.6231, 0.7199], ["O", 0.0094, 0.4767, 0.9653], ["Sc", 0.823, 0.3884, 0.8259], ["O", 0.8155, 0.6722, 0.9642], ["O", 0.3277, 0.6629, 0.9628], ["O", 0.0264, 0.3367, 0.6859], ["O", 0.9402, 0.6035, 0.8026], ["O", 0.9994, 0.1663, 0.9204], ["O", 0.7111, 0.1938, 0.8422], ["O", 0.1502, 0.8402, 0.6369], ["O", 0.3044, 0.8123, 0.7347], ["O", 0.3212, 0.5553, 0.6891], ["O", 0.2514, 0.5982, 0.8099], ["Ta", 0.9476, 0.1917, 0.772], ["O", 0.6492, 0.8188, 0.6367], ["O", 0.8558, 0.009, 0.6931], ["O", 0.3763, 0.2876, 0.7958], ["O", 0.9163, 0.8718, 0.8453], ["O", 0.1461, 0.3268, 0.6352], ["O", 0.2774, 0.5723, 0.871], ["O", 0.8257, 0.1902, 0.7435], ["Ta", 0.1305, 0.8066, 0.9248], ["O", 0.8411, 0.3288, 0.9173], ["O", 0.6666, 0.331, 0.966], ["O", 0.7441, 0.43, 0.748], ["O", 0.5707, 0.3117, 0.6939], ["O", 0.6314, 0.8756, 0.7545], ["Ta", 0.5741, 0.6849, 0.7541], ["O", 0.9209, 0.3587, 0.7906], ["O", 0.3156, 0.1512, 0.6353], ["O", 0.4505, 0.8663, 0.8443], ["Ta", 0.5806, 0.1614, 0.6691], ["O", 0.5394, 0.6133, 0.7916], ["O", 0.5079, 0.5082, 0.9647], ["O", 0.1445, 0.3086, 0.9651], ["O", 0.0086, 0.5275, 0.6362], ["O", 0.6032, 0.309, 0.9124], ["Ta", 0.6428, 0.6629, 0.9417], ["O", 0.5523, 0.8148, 0.6939], ["O", 0.7591, 0.7127, 0.7356], ["O", 0.2838, 0.8046, 0.9079], ["O", 0.5246, 0.6859, 0.9151], ["O", 0.5144, 0.0345, 0.9637], ["O", 0.5313, 0.0469, 0.7089], ["O", 0.7475, 0.1722, 0.6798], ["O", 0.0304, 0.8482, 0.6852], ["Ta", 0.0156, 0.8084, 0.8214], ["O", 0.5842, 0.0547, 0.905], ["O", 0.3055, 0.379, 0.8416], ["O", 0.3307, 0.0472, 0.6864], ["O", 0.4938, 0.5204, 0.6366], ["Sc", 0.7015, 0.0134, 0.7168], ["O", 0.5245, 0.4554, 0.7434], ["O", 0.5045, 0.0165, 0.6379], ["Ta", 0.9998, 0.3305, 0.9383], ["Ta", 0.3511, 0.0025, 0.7267], ["O", 0.0012, 0.6992, 0.7475], ["O", 0.1456, 0.3179, 0.7745], ["Ta", 0.9626, 0.8638, 0.7453], ["O", 0.8505, 0.5561, 0.6925], ["O", 0.0178, 0.0115, 0.9648], ["O", 0.1599, 0.8234, 0.9648], ["O", 0.948, 0.031, 0.7519], ["O", 0.852, 0.6672, 0.6363], ["O", 0.1144, 0.7297, 0.8476], ["O", 0.4336, 0.1156, 0.8579], ["Sc", 0.3305, 0.649, 0.9199], ["Ta", 0.9906, 0.6762, 0.6648], ["O", 0.1359, 0.1573, 0.6823], ["Ta", 0.9122, 0.0602, 0.8487], ["Ta", 0.5664, 0.0509, 0.8633], ["O", 0.9956, 0.2728, 0.8606], ["O", 0.8501, 0.1587, 0.6334]]}, "structure_after_r2scan": {"lattice_angstrom": [[9.228, 5.328, 0.0], [-9.228, 5.328, 0.0], [0.0, 0.0, 45.66]], "sites_fractional": [["Si", 0.999, 0.5012, 0.5995], ["Si", 0.167, 0.8349, 0.5999], ["Si", 1.0, 0.9994, 0.5997], ["Si", 0.1635, 0.3294, 0.5992], ["Si", 0.3346, 0.6646, 0.6002], ["Si", 0.3316, 0.1653, 0.5993], ["Si", 0.4977, 0.4989, 0.6012], ["Si", 0.6644, 0.83, 0.601], ["Si", 0.5016, 0.0016, 0.6014], ["Si", 0.6646, 0.3289, 0.6015], ["Si", 0.8355, 0.6657, 0.6007], ["Si", 0.8349, 0.164, 0.5985], ["C", 0.1682, 0.6678, 0.587], ["C", 0.3345, 0.9993, 0.5866], ["C", 0.1656, 0.165, 0.5856], ["C", 0.3318, 0.4976, 0.5862], ["C", 0.4998, 0.8336, 0.5874], ["C", 0.4997, 0.3329, 0.5875], ["C", 0.6674, 0.6649, 0.5875], ["C", 0.8315, 0.9947, 0.5862], ["C", 0.6671, 0.1653, 0.5866], ["C", 0.8307, 0.4972, 0.5871], ["C", 0.0, 0.8329, 0.5863], ["C", 0.9993, 0.3347, 0.5858], ["Si", 0.1673, 0.667, 0.5452], ["Si", 0.3336, 0.9995, 0.5452], ["Si", 0.1664, 0.1663, 0.5447], ["Si", 0.333, 0.4994, 0.5451], ["Si", 0.5, 0.8337, 0.5455], ["Si", 0.5, 0.3336, 0.5456], ["Si", 0.667, 0.6664, 0.5456], ["Si", 0.8326, 0.9981, 0.545], ["Si", 0.6664, 0.1664, 0.5453], ["Si", 0.8323, 0.4989, 0.5454], ["Si", 0.9998, 0.8334, 0.5451], ["Si", 0.9998, 0.3341, 0.5448], ["C", 0.1667, 0.5, 0.5314], ["C", 0.3333, 0.8333, 0.5314], ["C", 0.1667, 1.0, 0.5314], ["C", 0.3333, 0.3333, 0.5314], ["C", 0.5, 0.6667, 0.5314], ["C", 0.5, 0.1667, 0.5314], ["C", 0.6667, 0.5, 0.5314], ["C", 0.8333, 0.8333, 0.5314], ["C", 0.6667, 1.0, 0.5314], ["C", 0.8333, 0.3333, 0.5314], ["C", 0.0, 0.6667, 0.5314], ["C", 0.0, 0.1667, 0.5314], ["Si", 0.1667, 0.5, 0.4899], ["Si", 0.3333, 0.8333, 0.4899], ["Si", 0.1667, 1.0, 0.4899], ["Si", 0.3333, 0.3333, 0.4899], ["Si", 0.5, 0.6667, 0.4899], ["Si", 0.5, 0.1667, 0.4899], ["Si", 0.6667, 0.5, 0.4899], ["Si", 0.8333, 0.8333, 0.4899], ["Si", 0.6667, 1.0, 0.4899], ["Si", 0.8333, 0.3333, 0.4899], ["Si", 0.0, 0.6667, 0.4899], ["Si", 0.0, 0.1667, 0.4899], ["C", 0.1667, 0.6667, 0.4761], ["C", 0.3333, 0.0, 0.4761], ["C", 0.1667, 0.1667, 0.4761], ["C", 0.3333, 0.5, 0.4761], ["C", 0.5, 0.8333, 0.4761], ["C", 0.5, 0.3333, 0.4761], ["C", 0.6667, 0.6667, 0.4761], ["C", 0.8333, 0.0, 0.4761], ["C", 0.6667, 0.1667, 0.4761], ["C", 0.8333, 0.5, 0.4761], ["C", 0.0, 0.8333, 0.4761], ["C", 0.0, 0.3333, 0.4761], ["Si", 0.1667, 0.6667, 0.4347], ["Si", 0.3333, 0.0, 0.4347], ["Si", 0.1667, 0.1667, 0.4347], ["Si", 0.3333, 0.5, 0.4347], ["Si", 0.5, 0.8333, 0.4347], ["Si", 0.5, 0.3333, 0.4347], ["Si", 0.6667, 0.6667, 0.4347], ["Si", 0.8333, 0.0, 0.4347], ["Si", 0.6667, 0.1667, 0.4347], ["Si", 0.8333, 0.5, 0.4347], ["Si", 0.0, 0.8333, 0.4347], ["Si", 0.0, 0.3333, 0.4347], ["C", 1.0, 0.5, 0.4211], ["C", 0.1667, 0.8333, 0.4211], ["C", 0.0, 0.0, 0.4211], ["C", 0.1667, 0.3333, 0.4211], ["C", 0.3333, 0.6667, 0.4211], ["C", 0.3333, 0.1667, 0.4211], ["C", 0.5, 0.5, 0.4211], ["C", 0.6667, 0.8333, 0.4211], ["C", 0.5, 1.0, 0.4211], ["C", 0.6667, 0.3333, 0.4211], ["C", 0.8333, 0.6667, 0.4211], ["C", 0.8333, 0.1667, 0.4211], ["Si", 1.0, 0.5, 0.3796], ["Si", 0.1667, 0.8333, 0.3796], ["Si", 0.0, 0.0, 0.3796], ["Si", 0.1667, 0.3333, 0.3796], ["Si", 0.3333, 0.6667, 0.3796], ["Si", 0.3333, 0.1667, 0.3796], ["Si", 0.5, 0.5, 0.3796], ["Si", 0.6667, 0.8333, 0.3796], ["Si", 0.5, 1.0, 0.3796], ["Si", 0.6667, 0.3333, 0.3796], ["Si", 0.8333, 0.6667, 0.3796], ["Si", 0.8333, 0.1667, 0.3796], ["C", 0.1667, 0.6667, 0.3658], ["C", 0.3333, 0.0, 0.3658], ["C", 0.1667, 0.1667, 0.3658], ["C", 0.3333, 0.5, 0.3658], ["C", 0.5, 0.8333, 0.3658], ["C", 0.5, 0.3333, 0.3658], ["C", 0.6667, 0.6667, 0.3658], ["C", 0.8333, 0.0, 0.3658], ["C", 0.6667, 0.1667, 0.3658], ["C", 0.8333, 0.5, 0.3658], ["C", 0.0, 0.8333, 0.3658], ["C", 0.0, 0.3333, 0.3658], ["H", 0.1667, 0.6667, 0.3424], ["H", 0.3333, 0.0, 0.3424], ["H", 0.1667, 0.1667, 0.3424], ["H", 0.3333, 0.5, 0.3424], ["H", 0.5, 0.8333, 0.3424], ["H", 0.5, 0.3333, 0.3424], ["H", 0.6667, 0.6667, 0.3424], ["H", 0.8333, 0.0, 0.3424], ["H", 0.6667, 0.1667, 0.3424], ["H", 0.8333, 0.5, 0.3424], ["H", 0.0, 0.8333, 0.3424], ["H", 0.0, 0.3333, 0.3424], ["Si", 0.0029, 0.4985, 0.0004], ["Si", 0.1657, 0.8315, 0.0008], ["Si", 0.0023, 0.0014, 0.0], ["Si", 0.1651, 0.3301, 0.0012], ["Si", 0.3334, 0.6672, 0.9982], ["Si", 0.3311, 0.1683, 0.9996], ["Si", 0.5002, 0.5005, 0.0008], ["Si", 0.6686, 0.8343, 0.0001], ["Si", 0.5021, 0.0051, 0.999], ["Si", 0.6681, 0.3353, 0.0008], ["Si", 0.8322, 0.6681, 0.9995], ["Si", 0.8299, 0.1678, 0.0], ["C", 0.1679, 0.6666, 0.0136], ["C", 0.3333, 0.0011, 0.0126], ["C", 0.1669, 0.1666, 0.0147], ["C", 0.3324, 0.4998, 0.013], ["C", 0.5006, 0.8358, 0.0122], ["C", 0.4995, 0.3334, 0.0134], ["C", 0.6661, 0.6671, 0.0145], ["C", 0.8343, 0.0021, 0.0128], ["C", 0.6663, 0.1678, 0.0144], ["C", 0.8361, 0.5024, 0.0131], ["C", 0.9997, 0.8334, 0.0135], ["C", 0.9987, 0.3309, 0.0143], ["Si", 0.1669, 0.6665, 0.055], ["Si", 0.3335, 0.0003, 0.0547], ["Si", 0.1667, 0.1665, 0.0555], ["Si", 0.3331, 0.5001, 0.0549], ["Si", 0.4999, 0.8338, 0.0544], ["Si", 0.4996, 0.3331, 0.055], ["Si", 0.6665, 0.6667, 0.0553], ["Si", 0.8336, 0.0006, 0.0548], ["Si", 0.6666, 0.1665, 0.0553], ["Si", 0.8341, 0.5007, 0.0548], ["Si", 0.9996, 0.8331, 0.055], ["Si", 0.9994, 0.3324, 0.0554], ["C", 0.1667, 0.5, 0.0688], ["C", 0.3333, 0.8333, 0.0688], ["C", 0.1667, 1.0, 0.0688], ["C", 0.3333, 0.3333, 0.0688], ["C", 0.5, 0.6667, 0.0688], ["C", 0.5, 0.1667, 0.0688], ["C", 0.6667, 0.5, 0.0688], ["C", 0.8333, 0.8333, 0.0688], ["C", 0.6667, 1.0, 0.0688], ["C", 0.8333, 0.3333, 0.0688], ["C", 0.0, 0.6667, 0.0688], ["C", 0.0, 0.1667, 0.0688], ["Si", 0.1667, 0.5, 0.1103], ["Si", 0.3333, 0.8333, 0.1103], ["Si", 0.1667, 1.0, 0.1103], ["Si", 0.3333, 0.3333, 0.1103], ["Si", 0.5, 0.6667, 0.1103], ["Si", 0.5, 0.1667, 0.1103], ["Si", 0.6667, 0.5, 0.1103], ["Si", 0.8333, 0.8333, 0.1103], ["Si", 0.6667, 1.0, 0.1103], ["Si", 0.8333, 0.3333, 0.1103], ["Si", 0.0, 0.6667, 0.1103], ["Si", 0.0, 0.1667, 0.1103], ["C", 0.1667, 0.6667, 0.1241], ["C", 0.3333, 0.0, 0.1241], ["C", 0.1667, 0.1667, 0.1241], ["C", 0.3333, 0.5, 0.1241], ["C", 0.5, 0.8333, 0.1241], ["C", 0.5, 0.3333, 0.1241], ["C", 0.6667, 0.6667, 0.1241], ["C", 0.8333, 0.0, 0.1241], ["C", 0.6667, 0.1667, 0.1241], ["C", 0.8333, 0.5, 0.1241], ["C", 0.0, 0.8333, 0.1241], ["C", 0.0, 0.3333, 0.1241], ["Si", 0.1667, 0.6667, 0.1654], ["Si", 0.3333, 0.0, 0.1654], ["Si", 0.1667, 0.1667, 0.1654], ["Si", 0.3333, 0.5, 0.1654], ["Si", 0.5, 0.8333, 0.1654], ["Si", 0.5, 0.3333, 0.1654], ["Si", 0.6667, 0.6667, 0.1654], ["Si", 0.8333, 0.0, 0.1654], ["Si", 0.6667, 0.1667, 0.1654], ["Si", 0.8333, 0.5, 0.1654], ["Si", 0.0, 0.8333, 0.1654], ["Si", 0.0, 0.3333, 0.1654], ["C", 1.0, 0.5, 0.1791], ["C", 0.1667, 0.8333, 0.1791], ["C", 0.0, 0.0, 0.1791], ["C", 0.1667, 0.3333, 0.1791], ["C", 0.3333, 0.6667, 0.1791], ["C", 0.3333, 0.1667, 0.1791], ["C", 0.5, 0.5, 0.1791], ["C", 0.6667, 0.8333, 0.1791], ["C", 0.5, 1.0, 0.1791], ["C", 0.6667, 0.3333, 0.1791], ["C", 0.8333, 0.6667, 0.1791], ["C", 0.8333, 0.1667, 0.1791], ["Si", 1.0, 0.5, 0.2206], ["Si", 0.1667, 0.8333, 0.2206], ["Si", 0.0, 0.0, 0.2206], ["Si", 0.1667, 0.3333, 0.2206], ["Si", 0.3333, 0.6667, 0.2206], ["Si", 0.3333, 0.1667, 0.2206], ["Si", 0.5, 0.5, 0.2206], ["Si", 0.6667, 0.8333, 0.2206], ["Si", 0.5, 1.0, 0.2206], ["Si", 0.6667, 0.3333, 0.2206], ["Si", 0.8333, 0.6667, 0.2206], ["Si", 0.8333, 0.1667, 0.2206], ["C", 0.1667, 0.6667, 0.2344], ["C", 0.3333, 0.0, 0.2344], ["C", 0.1667, 0.1667, 0.2344], ["C", 0.3333, 0.5, 0.2344], ["C", 0.5, 0.8333, 0.2344], ["C", 0.5, 0.3333, 0.2344], ["C", 0.6667, 0.6667, 0.2344], ["C", 0.8333, 0.0, 0.2344], ["C", 0.6667, 0.1667, 0.2344], ["C", 0.8333, 0.5, 0.2344], ["C", 0.0, 0.8333, 0.2344], ["C", 0.0, 0.3333, 0.2344], ["H", 0.1667, 0.6667, 0.2578], ["H", 0.3333, 0.0, 0.2578], ["H", 0.1667, 0.1667, 0.2578], ["H", 0.3333, 0.5, 0.2578], ["H", 0.5, 0.8333, 0.2578], ["H", 0.5, 0.3333, 0.2578], ["H", 0.6667, 0.6667, 0.2578], ["H", 0.8333, 0.0, 0.2578], ["H", 0.6667, 0.1667, 0.2578], ["H", 0.8333, 0.5, 0.2578], ["H", 0.0, 0.8333, 0.2578], ["H", 0.0, 0.3333, 0.2578], ["O", 0.768, 0.9985, 0.8655], ["O", 0.3149, 0.173, 0.9636], ["O", 0.9732, 0.8555, 0.7846], ["Sc", 0.1526, 0.4765, 0.6594], ["Ta", 0.1785, 0.0242, 0.6632], ["Ta", 0.5053, 0.6664, 0.6631], ["O", 0.6122, 0.6094, 0.6895], ["O", 0.1558, 0.6501, 0.6845], ["Ta", 0.2109, 0.3515, 0.8744], ["Ta", 0.7897, 0.4796, 0.9009], ["Ta", 0.6811, 0.5022, 0.7097], ["O", 0.3986, 0.6055, 0.7448], ["O", 0.285, 0.2951, 0.9075], ["O", 0.7253, 0.6092, 0.9088], ["O", 0.1865, 0.9988, 0.7355], ["O", 0.8217, 0.4912, 0.8622], ["O", 0.9848, 0.6317, 0.914], ["O", 0.34, 0.6542, 0.6364], ["O", 0.9191, 0.0988, 0.8082], ["Ta", 0.9662, 0.5262, 0.7613], ["Ta", 0.3011, 0.7066, 0.8433], ["O", 0.6942, 0.3727, 0.8024], ["O", 0.6545, 0.3109, 0.6372], ["Sc", 0.3536, 0.468, 0.7971], ["Sc", 0.3336, 0.1804, 0.8359], ["Ta", 0.9587, 0.1469, 0.666], ["O", 0.1176, 0.5293, 0.7396], ["O", 0.6776, 0.8278, 0.9642], ["O", 0.4831, 0.1438, 0.7585], ["O", 0.8209, 0.1813, 0.9631], ["O", 0.2204, 0.9855, 0.8158], ["O", 0.1412, 0.9812, 0.9137], ["Ta", 0.5695, 0.3344, 0.7723], ["Ta", 0.6538, 0.1866, 0.9372], ["Ta", 0.1637, 0.1449, 0.9362], ["O", 0.0112, 0.0088, 0.636], ["O", 0.1503, 0.1434, 0.8604], ["O", 0.1572, 0.453, 0.9121], ["Ta", 0.2931, 0.646, 0.7149], ["O", 0.016, 0.4802, 0.965], ["Sc", 0.8624, 0.4048, 0.8256], ["O", 0.8184, 0.6717, 0.964], ["O", 0.331, 0.6642, 0.9629], ["O", 0.0203, 0.3187, 0.685], ["O", 0.9761, 0.6183, 0.8002], ["O", 0.0067, 0.1696, 0.9201], ["O", 0.7436, 0.2071, 0.8418], ["O", 0.157, 0.8403, 0.6364], ["O", 0.3188, 0.8229, 0.7352], ["O", 0.3174, 0.5213, 0.6869], ["O", 0.2835, 0.6087, 0.81], ["Ta", 0.9819, 0.2078, 0.7716], ["O", 0.644, 0.8117, 0.6372], ["O", 0.8402, 0.9977, 0.691], ["O", 0.4156, 0.3054, 0.7968], ["O", 0.9461, 0.8811, 0.8438], ["O", 0.1463, 0.3185, 0.6346], ["O", 0.3007, 0.5791, 0.8712], ["O", 0.8604, 0.2195, 0.7435], ["Ta", 0.1378, 0.8092, 0.9246], ["O", 0.8505, 0.334, 0.9172], ["O", 0.67, 0.3318, 0.9653], ["O", 0.77, 0.4391, 0.746], ["O", 0.5776, 0.3221, 0.6937], ["O", 0.6482, 0.8881, 0.751], ["Ta", 0.5991, 0.699, 0.7539], ["O", 0.9588, 0.374, 0.7902], ["O", 0.3188, 0.1511, 0.6349], ["O", 0.4812, 0.8768, 0.8436], ["Ta", 0.5803, 0.1641, 0.6682], ["O", 0.5679, 0.6365, 0.7918], ["O", 0.5089, 0.5087, 0.9643], ["O", 0.1499, 0.3103, 0.9649], ["O", 0.0105, 0.5228, 0.6359], ["O", 0.6112, 0.3058, 0.9112], ["Ta", 0.6476, 0.6627, 0.9418], ["O", 0.4802, 0.7805, 0.6935], ["O", 0.7806, 0.7233, 0.7351], ["O", 0.2919, 0.8078, 0.9078], ["O", 0.5328, 0.6888, 0.9148], ["O", 0.5184, 0.0342, 0.9631], ["O", 0.5458, 0.0556, 0.709], ["O", 0.7488, 0.1802, 0.6787], ["O", 0.042, 0.8456, 0.6853], ["Ta", 0.0469, 0.8186, 0.8199], ["O", 0.6076, 0.0592, 0.9042], ["O", 0.3346, 0.3897, 0.8417], ["O", 0.345, 0.0502, 0.6859], ["O", 0.4925, 0.5128, 0.6367], ["Sc", 0.73, 0.05, 0.7186], ["O", 0.5506, 0.4658, 0.7451], ["O", 0.5085, 0.0174, 0.6375], ["Ta", 0.0098, 0.336, 0.938], ["Ta", 0.3693, 0.0103, 0.7277], ["O", 0.0178, 0.7087, 0.7457], ["O", 0.1794, 0.3251, 0.7742], ["Ta", 0.9855, 0.8748, 0.7441], ["O", 0.8595, 0.5555, 0.6913], ["O", 0.0199, 0.0117, 0.9646], ["O", 0.1636, 0.8237, 0.9646], ["O", 0.9632, 0.0419, 0.7501], ["O", 0.8603, 0.6678, 0.6364], ["O", 0.1418, 0.7355, 0.8462], ["O", 0.4648, 0.1255, 0.8564], ["Sc", 0.3397, 0.6536, 0.9203], ["Ta", 0.0019, 0.6741, 0.664], ["O", 0.1342, 0.1447, 0.6827], ["Ta", 0.941, 0.0678, 0.8475], ["Ta", 0.5981, 0.062, 0.8624], ["O", 0.0232, 0.2824, 0.8588], ["O", 0.8499, 0.1524, 0.6331]]}, "definitions": "The barrier for holes is the channel's valence edge less the insulator's, and that for electrons is the insulator's conduction edge less the channel's. By our own rule, the glass's valence edge passes over one filled level for every 20 anions, which in oxides usually puts it 0.2 to 0.7 eV under the highest, and with nitrogen can put it further. Its conduction edge passes over up to as many empty levels that are spread over fewer than ten atoms.", "run_times": ["r²SCAN and HSE06 on the channel's crystal (8 atoms): 8 s on 16 vCPUs (Intel Xeon).", "melt, quench and vibrations of the glass with PET-MAD, 6 runs (99 atoms): 1,970 to 3,091 s each on 4 vCPUs (AMD EPYC).", "r²SCAN relaxation of the glass in the DFT code, 6 runs (99 atoms): 125 to 1,124 s each on 16 vCPUs (AMD EPYC, Intel Xeon).", "levels of the glass in the DFT code, once with HSE06 and twice with dielectric-dependent PBE0, 6 runs (99 atoms): 198 to 1,037 s each on 16 vCPUs (AMD EPYC, Intel Xeon).", "melt and quench of the insulator on the channel with PET-MAD, 10 runs (279 atoms): 1,355 to 2,240 s each on 16 vCPUs (AMD EPYC).", "r²SCAN relaxation of the stack in the DFT code, 10 runs (375 atoms): 198 to 651 s each on 16 vCPUs (AMD EPYC, Intel Xeon)."]}